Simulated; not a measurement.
{"material": "perovskite SrTiO₃, as a (110) film at −0.5% biaxial strain", "wanted": "its permittivity, soft modes and gap, as a capacitor's dielectric", "series": ["perovskite SrTiO₃, as a (hkl) film at −0.5% biaxial strain: the film's plane changes", "perovskite SrTiO₃, as a (110) film under biaxial strain: the strain changes"], "method": "Plane-wave PAW DFT in VASP 6.6.1 (a patched build, r10), at 0 K and without spin, in a neutral periodic cell, Sr₄Ti₄O₁₂. It has a cutoff of 600 eV, mostly the GW potentials, a correction for Pulay stress, and 16 k-points, moved a quarter of a step off Γ. The learned potential PET-MAD searched for distortions from 34 shaken starts, in 2 orientations, and PBEsol relaxed its lowest 2 minima and went on from the lowest. Each functional relaxed the atoms and the lattice itself, and went on downhill wherever a vibration at Γ was unstable, alone or with a strain, whose stiffness was taken from the learned potential. So only distortions with this cell's period were tried. PBEsol then relaxed the cell again from the forms into which a field of 1 MV/cm, in any functional, had switched it while storing under a quarter of its work. The forms that the field gave in r²SCAN+rVV10 were also relaxed in their own functional. None ended in another form of this phase that was clearly lower. The film is a bulk cell with no surfaces, which can stretch and shear out of its plane. Its strain is counted from the stress-free cell's lattice in the same functional, made cubic at its own volume, and is positive in tension. Force constants are by central differences: along all 57 directions in PBEsol, and along the soft and polar ones (12 in r²SCAN+rVV10 and 17 in the LDA) in the others, with PBEsol's between the rest. Optical permittivities and Born charges are by perturbation theory, which VASP doesn't have for meta-GGAs. So each permittivity that is labelled r²SCAN+rVV10 has that functional's structure and forces, but PBEsol's optical part and Born charges on that structure. For fields of 1 MV/cm, the atoms are relaxed at fixed strain under the field's forces on their zero-field Born charges, with the symmetry that the field leaves. Gaps are on a finer mesh through Γ. A hybrid's is for the r²SCAN+rVV10 structure, as PBEsol's gap there plus the hybrid's change from it on a coarse mesh. The dielectric-dependent hybrid is PBE0 with its share of exact exchange set to 1 over PBEsol's mean optical permittivity there.", "definitions": "Permittivities are relative and at fixed strain, for one domain with classical ions at 0 K, and have no part from moving walls, hopping defects or carriers. a, b and c are the conventional axes of the ideal perovskite structure, as this cell deforms them. Where it shears them, values along a, b and c are along the three perpendicular directions that lie nearest to them. A mean is a third of the trace. A numerical range is for every force constant being 0.1 eV/Å² stiffer or softer, and a permittivity is given as over a value where a direction that carries a dipole is too flat to resolve. The permittivity between two fields is the change in electric displacement over the change in field, each applied to the relaxed cell. An axis's soft mode is the lowest transverse vibration that gives at least a tenth of the ions' permittivity along it, or else the one that gives most. Where several give about a tenth, a slight change in the forces can change which that is. Even with no strain, a film's plane can split equal vibrations, and so their share. A negative frequency is an imaginary one. A polar distortion is one that allows a polarisation which the ions on their ideal sites wouldn't, and may be only a dopant's off-centring. Shifts are from the nearest ideal sites, less the anions' mean shift. Their polarisation has no part from the electrons, and includes that of the atoms that move around a dopant or vacancy, which isn't ferroelectricity. Space groups hold within 0.012 Å, and coordinations are Hoppe's effective ones. A cell's framework is the bonds of the cations on Ti's sites, up to 1.3 times each one's mean length. The cell counts as its phase while it keeps most of the ideal framework's bonds, gains few others, and keeps roughly its shape, so it may be tilted, distorted, or rebuilt around a dopant.", "known_errors": ["Against measurements, where the first method is judged by marks that were set beforehand. In these checks alone, a cell with any polar distortion counts as having a 1/ε of 0, since none of the measured crystals is ferroelectric.", "1/ε of titanates and KTaO₃ at room temperature, in r²SCAN+rVV10, PBEsol and the LDA: 5 values are off by a mean 46%, 61% and 32%, or with signs −43%, −61% and −12% (mark 20%). That misses. Scored again afterwards, with each polar cell's own permittivity: 5 values are off by a mean 36%, 42% and 32%, or with signs −33%, −41% and −12%.", "1/ε of rutile, titanates and BaZrO₃ under 50 K, in r²SCAN+rVV10, PBEsol and the LDA: 6 values are off by a mean 32%, 49% and 31%, or with signs −27%, −49% and −2.7% (mark 20%). That misses.", "1/ε between undoped oxides or their axes, in r²SCAN+rVV10, PBEsol and the LDA: 20 changes are off by 23%, 24% and 26% of their mean size (mark 50%); the sign is right in 20, 20 and 20 of 20 (mark 80%). That passes. Scored again afterwards, with each polar cell's own permittivity: 20 changes are off by 24%, 26% and 26% of their mean size; the sign is right in 20, 19 and 20 of 20.", "Whether a crystal, alloy or strained film is ferroelectric when cold, in r²SCAN+rVV10, PBEsol and the LDA: it's right in 17, 15 and 17 of 19 (mark 80%). That passes.", "Anatase's soft mode under strain, with no measurement on strained rutile, in r²SCAN+rVV10, PBEsol and the LDA: 3 changes are off by 113%, 121% and 62% of their mean size (mark 50%); the sign is right in 3, 3 and 3 of 3 (mark 100%). That misses.", "SrTiO₃'s permittivity between ±1 MV/cm at room temperature, from a fit that is probably extrapolated, and which of two directions in rutile a field lowers more, in r²SCAN+rVV10, PBEsol and the LDA: 1 value is off by 39%, 54% and 17%, or with signs 39%, 54% and 17% (mark 30%); the sign is right in 1, 1 and 1 of 1 (mark 100%). That misses.", "Undoped oxides' soft modes at room temperature, in r²SCAN+rVV10, PBEsol and the LDA: 11 values are off by a mean 17%, 27% and 15%, or with signs −14%, −27% and −9% (mark 15%). That misses.", "Lattice constants from rutile to RuO₂, IrO₂ and SnO₂, in r²SCAN+rVV10, PBEsol and the LDA: 6 changes are off by 10%, 17% and 16% of their mean size (mark 20%); the sign is right in 6, 6 and 6 of 6 (mark 100%). That passes.", "Undoped oxides' lattice constants at room temperature, in r²SCAN+rVV10, PBEsol and the LDA: 12 values are off by a mean 0.2%, 0.3% and 1.2%, or with signs −0.2%, −0.3% and −1.2% (mark 0.5%). That passes.", "Undoped oxides' optical permittivity, which for the first method is PBEsol's on its structure, in r²SCAN+rVV10, PBEsol and the LDA: 7 values are off by a mean 15%, 16% and 15%, or with signs 15%, 16% and 15% (mark 10%). That misses.", "Undoped oxides' gaps, mostly optical ones, in HSE06, the dielectric-dependent hybrid, r²SCAN+rVV10, PBEsol and the LDA: 18 values are off by a mean 8%, 6%, 29%, 42% and 40%, or with signs −2.6%, 3.0%, −29%, −42% and −40% (mark 10%); 11 changes are off by 38%, 20%, 38%, 48% and 43% of their mean size (mark 50%); the sign is right in 10, 11, 10, 9 and 10 of 11 (mark 80%). That passes.", "Undoped SrTiO₃ is slightly ferroelectric here in r²SCAN+rVV10 and PBEsol, but not in the LDA, so a change that undoes this can raise its permittivity. The real crystal isn't polar even when cold, because of its ions' quantum motion, which is left out here.", "A ferroelectric cell's permittivity is that of one frozen domain. So a dopant or strain that makes it more polar can lower it here, and yet raise it at room temperature, by bringing the Curie point nearer. No such permittivity has a check against measurements.", "A finer k-mesh moved a soft mode's force constant by up to 0.1 eV/Å² in rutile, anatase and SrTiO₃, which is about 3% of a permittivity of 100, and 30% of one of 1,000. Equivalent axes can differ by as much. Four cases were repeated whole on finer meshes, which moved their gaps by under 1%.", "In the first 63 repeats in Quantum ESPRESSO, with other potentials, PBEsol's 1/ε differed by a median 3%. Soft crystals differed more: KTaO₃'s permittivity was about 330 here and 2,500 there, and BaO's 109 and 75.", "The learned potential slightly favours polar forms. Of the first 135 cells that were searched again from another seed, two ended lower, by 1 and 4 meV per formula unit. "], "doubts": ["Some of these results are doubtful; see the notes after them."], "static_permittivity_normal_to_the_film": {"r²SCAN+rVV10": 840, "PBEsol": 1040, "LDA": 450}, "static_permittivity_along_a_b_c": {"r²SCAN+rVV10": [1400, 1270, 830], "PBEsol": [710, 610, 840], "LDA": [530, 406, 381]}, "mean_static_permittivity": {"r²SCAN+rVV10": 1170, "PBEsol": 720, "LDA": 440}, "principal_static_permittivities": {"r²SCAN+rVV10": [830, 840, 1830], "PBEsol": [270, 820, 1080], "LDA": [381, 403, 530]}, "optical_permittivity_along_a_b_c": {"PBEsol on the r²SCAN+rVV10 structure": [6.3, 6.3, 6.31], "PBEsol": [6.25, 6.23, 6.25], "LDA": [6.34, 6.38, 6.33]}, "normal to the film": {"static_permittivity's_numerical_range": {"r²SCAN+rVV10": [650, 1220], "PBEsol": [460, "no upper bound"], "LDA": [388, 540]}, "permittivity_between_fields_of_±1_MV_per_cm": {"r²SCAN+rVV10": 260, "PBEsol": 314, "LDA": 211}, "polarisation_gained_in_each_field_uC_per_cm2": {"r²SCAN+rVV10": [30.42, 15.38], "PBEsol": [25.5, 29.99], "LDA": [18.55, 18.55]}, "energy_stored_in_each_field_J_per_cm3": {"r²SCAN+rVV10": [5.6, 5.45], "PBEsol": [5.84, 8.32], "LDA": [6.94, 6.94]}}, "soft_mode_along_a_b_c_per_cm": {"r²SCAN+rVV10": [26, 26, 57], "PBEsol": [23, 23, 36], "LDA": [69, 82, 82]}, "its_share_of_the_ions'_permittivity": {"r²SCAN+rVV10": [0.5, 0.42, 0.98], "PBEsol": [0.58, 0.58, 0.36], "LDA": [0.97, 0.96, 0.98]}, "the_cell's_lowest_and_highest_optical_vibration_per_cm": {"PBEsol": [23, 825]}, "gap_eV": {"r²SCAN+rVV10": 2.35, "PBEsol": 2.04, "LDA": 1.99, "HSE06": 3.47, "dielectric-dependent hybrid": 3.38}, "dielectric-dependent_hybrid's_share_of_exact_exchange": 0.159, "space_group": {"r²SCAN+rVV10": "Cm, with a polar distortion", "PBEsol": "P1, with a polar distortion", "LDA": "C2/m"}, "a_b_c_A": {"r²SCAN+rVV10": [3.894, 3.896, 3.878], "PBEsol": [3.89, 3.892, 3.873], "LDA": [3.841, 3.866, 3.834]}, "angles_deg": {"r²SCAN+rVV10": [90.0, 90.0, 89.5], "PBEsol": [90.0, 90.0, 89.5], "LDA": [90.0, 90.0, 89.4]}, "volume_per_formula_unit_A3": {"r²SCAN+rVV10": 58.82, "PBEsol": 58.64, "LDA": 56.94}, "mean_polar_shift_of_Ti_along_a_b_c_A": {"r²SCAN+rVV10": [-0.021, -0.022, 0.0], "PBEsol": [-0.04, 0.043, -0.024], "LDA": [0.0, 0.0, 0.0]}, "polarisation_of_the_ions'_shifts_by_formal_charges_uC_per_cm2": {"r²SCAN+rVV10": 4.5, "PBEsol": 9.6, "LDA": 0.0}, "mean_angle_at_the_anions_that_join_octahedra_deg": {"r²SCAN+rVV10": 172.9, "PBEsol": 170.5, "LDA": 170.4}, "as_a_film": {"normal_along_a_b_c": [0.71, 0.71, 0.0], "mean_stress_in_the_plane_GPa": {"r²SCAN+rVV10": -1.5, "PBEsol": -1.2, "LDA": -1.5}, "energy_over_the_stress-free_cell_meV_per_formula_unit": {"r²SCAN+rVV10": 2.4, "PBEsol": 1.9, "LDA": 2.5}}, "what_explains_them_in_r²SCAN+rVV10": {"by_element": {"Sr": {"mean_bond_A": 2.735, "shortest_bond_A": 2.599, "coordination": 11.6, "largest_shift_A": 0.02, "mean_PBEsol_born_charge_along_a_b_c_e": [2.55, 2.56, 2.53]}, "Ti": {"mean_bond_A": 1.947, "shortest_bond_A": 1.928, "coordination": 6.0, "largest_shift_A": 0.03, "mean_PBEsol_born_charge_along_a_b_c_e": [7.23, 7.23, 7.3]}, "O": {"largest_shift_A": 0.15, "mean_PBEsol_born_charge_along_a_b_c_e": [-3.26, -3.26, -3.28]}}, "framework's_bonds": {"ideal": 24, "lost": 0, "new": 0}, "valence_edge": {"over_the_mean_potential_at_the_oxygen_cores_eV": 122.18, "elements'_shares": {"O": 0.98}}, "conduction_edge": {"over_the_mean_potential_at_the_oxygen_cores_eV": 124.54, "elements'_shares": {"Ti": 0.94}}}, "changes": {"from": "perovskite SrTiO₃, as a (110) film at 0% biaxial strain", "1000 over the static permittivity normal to the film": {"r²SCAN+rVV10": -0.9, "PBEsol": -3.4, "LDA": 1.1, "methods_agree_on_the_sign": "no", "note": "In r²SCAN+rVV10 this change is only an estimate, since a direction in the cell that it's compared with is too flat to resolve. With a force constant of 0.02 eV/Å² there, 1000 over that cell's permittivity is 2.1, but it could be from 0 to 2.9."}, "1000 over the mean static permittivity": {"r²SCAN+rVV10": -0.7, "PBEsol": -1.9, "LDA": 2.1, "methods_agree_on_the_sign": "no", "note": "In r²SCAN+rVV10 this change is only an estimate, since a direction in the cell that it's compared with is too flat to resolve. With a force constant of 0.02 eV/Å² there, 1000 over that cell's permittivity is 1.6, but it could be from 0 to 2.5."}, "the permittivity between fields of ±1 MV/cm normal to the film": {"r²SCAN+rVV10": -20.0, "PBEsol": 4.0, "LDA": -26.0, "methods_agree_on_the_sign": "too close to tell"}, "the gap, in eV": {"r²SCAN+rVV10": -0.04, "PBEsol": -0.07, "LDA": 0.02, "HSE06": -0.04, "dielectric-dependent hybrid": -0.05, "methods_agree_on_the_sign": "too close to tell"}}, "a_further_search": "A search three times as long as the first, from another seed, ended no more than 0.5 meV per formula unit lower in PBEsol.", "r²SCAN+rVV10_structure": {"cell_A": [[3.894, 0.018, -3.878], [3.893, 0.018, 3.878], [-0.031, -7.792, 0.0]], "fractional_positions": {"Sr": "0.9991 0.9991 0.5009; 0.9991 0.9991 0.0009; 0.4991 0.4991 0.5009; 0.4991 0.4991 0.0009", "Ti": "0.9979 0.4984 0.7519; 0.9984 0.4979 0.2519; 0.4984 0.9979 0.7519; 0.4979 0.9984 0.2519", "O": "0.0133 0.4887 0.4990; 0.9887 0.5133 0.9990; 0.2364 0.2364 0.7613; 0.4887 0.0133 0.4990; 0.2653 0.2653 0.2369; 0.5133 0.9887 0.9990; 0.2654 0.7364 0.7490; 0.2364 0.7654 0.2490; 0.7364 0.2654 0.7490; 0.7653 0.7653 0.7369; 0.7654 0.2364 0.2490; 0.7364 0.7364 0.2613"}}, "notes_on_the_results": {"doubts": ["In r²SCAN+rVV10 and PBEsol a vibration that carries a dipole is so soft that the static permittivity normal to the film is uncertain by more than 20%.", "The cell has a polar distortion in r²SCAN+rVV10 and PBEsol but not in the LDA, so their static permittivities lie on opposite sides of a polar instability.", "In r²SCAN+rVV10 and PBEsol a field of 1 MV/cm seems to switch the cell to another polarisation or form, so the permittivity between the fields includes that jump, and may not be reversible.", "In r²SCAN+rVV10 and PBEsol the cell is polar, so its permittivity may be a frozen ferroelectric's, and far from that at room temperature.", "In r²SCAN+rVV10 and PBEsol a vibration is so flat that the space group, and the directions of any tilts or polarisation, aren't settled."]}, "run_times": ["a search with the learned potential PET-MAD, 3 runs (20 atoms): 108 to 157 s each on 16 vCPUs (AMD EPYC, Intel Xeon).", "PBEsol relaxation in VASP, 10 runs (20 atoms): 125 to 836 s each on 16 vCPUs (AMD EPYC, Intel Xeon).", "PBEsol forces on displaced atoms in VASP, 6 runs (20 atoms): 936 to 1,289 s each on 16 vCPUs (AMD EPYC).", "r²SCAN+rVV10 relaxation in VASP, 7 runs (20 atoms): 293 to 1,264 s each on 16 vCPUs (AMD EPYC, Intel Xeon).", "PBEsol permittivity and Born charges by perturbation theory in VASP, 3 runs (20 atoms): 532 to 1,308 s each on 16 vCPUs (AMD EPYC).", "r²SCAN+rVV10 forces on displaced atoms in VASP, 6 runs (20 atoms): 585 to 856 s each on 16 vCPUs (AMD EPYC).", "r²SCAN+rVV10 relaxation under constant forces in VASP, 5 runs (20 atoms): 777 to 1,384 s each on 16 vCPUs (AMD EPYC).", "PBEsol relaxation under constant forces in VASP, 2 runs (20 atoms): 831 to 854 s each on 16 vCPUs (AMD EPYC).", "LDA relaxation in VASP, 2 runs (20 atoms): 836 to 856 s each on 16 vCPUs (AMD EPYC).", "LDA forces on displaced atoms in VASP, 4 runs (20 atoms): 109 to 475 s each on 16 vCPUs (AMD EPYC).", "LDA permittivity and Born charges by perturbation theory in VASP (20 atoms): 358 s on 16 vCPUs (Intel Xeon).", "LDA relaxation under constant forces in VASP (20 atoms): 350 s on 16 vCPUs (AMD EPYC).", "r²SCAN+rVV10 levels on a fine mesh in VASP (20 atoms): 352 s on 16 vCPUs (AMD EPYC).", "PBEsol levels on a fine mesh in VASP, 3 runs (20 atoms): 158 to 359 s each on 16 vCPUs (AMD EPYC).", "LDA levels on a fine mesh in VASP (20 atoms): 163 s on 16 vCPUs (AMD EPYC).", "HSE06 single point in VASP, 2 runs (20 atoms): 366 to 371 s each on 32 vCPUs (AMD EPYC).", "dielectric-dependent hybrid single point in VASP (20 atoms): 310 s on 32 vCPUs (Intel Xeon)."]}